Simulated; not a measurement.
{"material": "amorphous Si₇₄Ba₂₆ oxide", "family": "silicate glasses and oxynitrides", "design": {"base": "Si", "second": "Ba", "second_percent": 26, "third": null, "third_percent": 0, "fourth": null, "fourth_percent": 0, "nitrogen": 0}, "nominal_atomic_percent": {"Ba": 9.49, "O": 63.5, "Si": 27.01}, "method": "One cell of this glass, which learned potentials quenched from the melt and DFT then relaxed. One cell's values scatter about the glass's. Springs kept the hot anions from pairing. So fast a quench leaves more disorder than a real glass has, and the composition may really crystallise or unmix. VASP then calculated the cells in r²SCAN+rVV10 at one k-point, without spin. A cell counts as relaxed if no force is over 0.15 eV/Å. A learned potential proposes how the ions follow a strain or a field, and directions in which it slides are pinned. That can leave one cell's modulus a fifth too high. The moduli are Voigt's averages, an upper bound. Neighbours are counted within 1.32 times the cation's usual distance to its three nearest anions, and their means are over the cations. The mean bond length averages each kind of bond's median. The formation energy is from the elements' crystals and molecules, whose runs had their own cutoff and k-meshes, with no correction. The electrons' responses are plain r²SCAN's. The spectrum is of independent electrons on a finer mesh, with the empty bands raised by HSE06's shift. Tauc's line is fitted where α is 30,000 to 200,000 per cm, and no gap is given where it ends well below the cells' lowest transitions. The index is at 633 nm, from ε∞ in a finite field, with that spectrum's dispersion.", "check_against_measurements": {"summary": "Against measurements on dense films and bulk glasses of oxides and oxynitrides, this method's mean error, and its root-mean-square error in a change, were: density 1% low and 5% (45 cases); Young's modulus 18% low and 21% (29 cases); index 1% high and 3% (34 cases); dielectric constant κ 3% low and 37% (76 cases); Tauc gap 13% low and 23% (31 cases, and 1 with no value). Over amorphous materials of all sorts, they were 1% high and 2% for 50 bond lengths, and 1% high and 13% for 53 coordination numbers. No formation energy or thermal conductivity was compared.", "properties": {"density": {"bar": "met", "least_change_taken_as_resolved": "12%"}, "Young's modulus": {"bar": "missed, with an error in a change of 21% (23% among films), against a bar of 11% and 64% for predicting no change", "least_change_taken_as_resolved": "26%"}, "refractive index": {"bar": "missed, with an error in a change of 4.1% among films, against a bar of 3.5% and 19% for predicting no change", "least_change_taken_as_resolved": "7%"}, "dielectric constant κ": {"bar": "missed, with an error in a change of 37% (45% among films), against a bar of 15% and 90% for predicting no change", "least_change_taken_as_resolved": "57%"}, "Tauc gap": {"bar": "missed, with an error in a change of 23%, against a bar of 9% and 39% for predicting no change", "least_change_taken_as_resolved": "26%"}, "mean bond length": {"bar": "missed, with an error in a change of 2.7% among films, against a bar of 2% and 22% for predicting no change", "least_change_taken_as_resolved": "4%"}, "mean coordination number": {"bar": "missed, with an error in a change of 13% (15% among films), against a bar of 10% and 69% for predicting no change", "least_change_taken_as_resolved": "17%"}}}, "atoms_in_the_cell": {"Ba": 9, "O": 63, "Si": 27}, "density_g_per_cm3": 3.311, "youngs_modulus_gpa": 61.983, "mean_coordination": 4.889, "mean_bond_length_angstrom": 2.095, "formation_energy_ev_per_atom": -3.093, "static_dielectric_constant": 6.929, "refractive_index": 1.587, "tauc_gap_ev": 6.34, "bulk_modulus_gpa": 44.164, "shear_modulus_gpa": 24.478, "electronic_dielectric_constant": 2.481, "hse06_gap_between_levels_at_gamma_ev": 5.081, "failures": [], "structure_from_the_learned_potential": {"cubic_cell_side_angstrom": 11.502, "positions_angstrom": {"Ba": [[7.562, 3.23, 4.958], [0.892, 4.459, 3.449], [8.275, 9.572, 10.672], [8.393, 5.232, 9.448], [0.41, 9.302, 8.391], [3.067, 7.557, 0.328], [4.422, 9.378, 8.661], [9.967, 1.708, 1.817], [5.593, 3.194, 0.995]], "O": [[10.571, 8.152, 6.027], [0.959, 2.963, 10.835], [6.32, 4.49, 8.372], [1.944, 9.712, 10.467], [11.19, 4.611, 9.227], [4.794, 2.261, 8.245], [11.204, 10.51, 5.624], [11.36, 5.201, 0.289], [4.272, 11.3, 5.923], [4.713, 1.987, 4.463], [3.408, 7.174, 9.224], [11.119, 1.343, 7.688], [7.603, 5.969, 3.397], [1.395, 0.641, 0.14], [3.521, 10.667, 0.807], [8.356, 3.36, 11.32], [1.993, 5.351, 10.275], [9.717, 7.172, 10.914], [11.128, 11.414, 3.251], [3.616, 4.624, 8.263], [5.838, 0.349, 1.018], [5.421, 6.599, 2.202], [3.723, 9.048, 4.904], [8.133, 7.141, 6.362], [2.674, 3.788, 4.901], [9.879, 6.073, 4.618], [4.214, 6.554, 4.601], [6.586, 1.969, 10.14], [3.335, 2.521, 0.562], [7.266, 9.737, 6.598], [2.402, 9.865, 7.033], [7.174, 8.083, 8.675], [9.049, 1.928, 9.174], [10.304, 5.885, 7.229], [0.957, 2.582, 1.895], [0.335, 1.641, 5.2], [6.653, 0.726, 5.744], [0.104, 8.641, 3.61], [9.782, 6.371, 1.997], [9.617, 2.922, 6.102], [5.629, 11.23, 3.562], [10.05, 10.843, 9.141], [7.153, 1.807, 2.742], [6.175, 8.18, 4.13], [4.9, 4.332, 3.531], [2.941, 5.822, 2.296], [8.764, 0.344, 7.119], [0.453, 3.757, 6.794], [6.358, 0.054, 8.281], [9.992, 9.406, 1.632], [7.679, 8.267, 2.077], [4.602, 0.305, 10.143], [5.066, 3.867, 6.162], [1.241, 9.901, 1.515], [1.997, 11.117, 4.621], [5.529, 7.849, 6.575], [9.41, 3.987, 3.141], [8.533, 0.629, 11.409], [5.572, 9.554, 11.097], [7.929, 10.826, 2.353], [1.405, 6.026, 7.823], [0.305, 7.617, 1.13], [9.141, 9.269, 4.155]], "Si": [[4.991, 3.866, 7.814], [6.653, 0.336, 2.43], [7.285, 11.317, 6.943], [0.042, 8.99, 2.015], [4.187, 3.491, 4.828], [5.254, 0.548, 4.903], [0.126, 5.027, 7.707], [9.68, 6.798, 6.037], [0.638, 4.481, 10.562], [9.18, 5.533, 3.222], [0.432, 0.13, 4.588], [11.061, 2.4, 6.434], [2.707, 5.813, 8.844], [10.593, 6.615, 0.604], [4.917, 10.935, 0.037], [7.084, 8.179, 7.106], [1.784, 2.199, 0.579], [5.568, 1.203, 9.175], [4.257, 5.804, 3.153], [10.649, 9.24, 4.797], [4.87, 7.945, 5.082], [8.687, 9.454, 2.615], [9.78, 0.708, 8.369], [6.734, 7.261, 2.929], [8.201, 1.943, 10.584], [1.977, 10.662, 0.257], [2.978, 10.325, 5.637]]}}, "structure_relaxed_by_dft": {"cubic_cell_side_angstrom": 11.461, "positions_angstrom": {"Ba": [[7.521, 3.243, 4.964], [0.845, 4.445, 3.44], [8.253, 9.557, 10.63], [8.388, 5.265, 9.38], [0.387, 9.184, 8.398], [3.118, 7.562, 0.373], [4.384, 9.371, 8.622], [9.931, 1.706, 1.809], [5.625, 3.195, 0.981]], "O": [[10.52, 8.134, 6.017], [0.98, 2.958, 10.804], [6.305, 4.462, 8.348], [1.961, 9.658, 10.426], [11.168, 4.598, 9.194], [4.777, 2.237, 8.193], [11.14, 10.507, 5.61], [11.308, 5.172, 0.305], [4.264, 11.187, 5.927], [4.64, 1.938, 4.48], [3.447, 7.152, 9.221], [11.113, 1.357, 7.643], [7.556, 5.96, 3.401], [1.39, 0.635, 0.111], [3.51, 10.64, 0.824], [8.334, 3.39, 11.267], [1.991, 5.356, 10.261], [9.745, 7.182, 10.83], [11.08, 11.346, 3.225], [3.6, 4.594, 8.256], [5.82, 0.367, 1.018], [5.383, 6.553, 2.175], [3.65, 8.977, 4.862], [8.089, 7.091, 6.323], [2.644, 3.785, 4.875], [9.856, 6.06, 4.577], [4.208, 6.493, 4.587], [6.571, 1.978, 10.099], [3.353, 2.488, 0.57], [7.254, 9.686, 6.575], [2.341, 9.785, 7.005], [7.168, 8.023, 8.654], [9.04, 1.938, 9.124], [10.281, 5.869, 7.196], [0.962, 2.546, 1.904], [0.293, 1.675, 5.132], [6.625, 0.714, 5.733], [0.113, 8.613, 3.619], [9.705, 6.365, 1.959], [9.588, 2.981, 6.119], [5.601, 11.165, 3.553], [10.049, 10.809, 9.115], [7.115, 1.812, 2.767], [6.115, 8.175, 4.094], [4.884, 4.276, 3.509], [2.9, 5.771, 2.293], [8.759, 0.341, 7.086], [0.495, 3.765, 6.761], [6.363, 0.043, 8.269], [9.956, 9.361, 1.621], [7.627, 8.241, 2.043], [4.585, 0.307, 10.11], [5.041, 3.855, 6.133], [1.24, 9.873, 1.509], [1.983, 11.103, 4.616], [5.493, 7.822, 6.552], [9.35, 3.968, 3.114], [8.509, 0.654, 11.364], [5.551, 9.514, 11.071], [7.907, 10.801, 2.333], [1.416, 6.04, 7.809], [0.323, 7.581, 1.153], [9.092, 9.222, 4.136]], "Si": [[4.972, 3.845, 7.782], [6.625, 0.34, 2.436], [7.28, 11.266, 6.921], [0.048, 8.964, 2.023], [4.151, 3.458, 4.81], [5.222, 0.512, 4.902], [0.147, 5.024, 7.679], [9.643, 6.771, 6.003], [0.644, 4.472, 10.54], [9.127, 5.518, 3.191], [0.417, 0.149, 4.563], [11.034, 2.427, 6.405], [2.717, 5.807, 8.833], [10.567, 6.605, 0.596], [4.901, 10.903, 0.047], [7.051, 8.13, 7.083], [1.795, 2.179, 0.583], [5.554, 1.199, 9.142], [4.227, 5.745, 3.138], [10.598, 9.225, 4.789], [4.826, 7.904, 5.059], [8.644, 9.417, 2.594], [9.783, 0.712, 8.33], [6.684, 7.242, 2.908], [8.189, 1.97, 10.528], [1.974, 10.624, 0.25], [2.934, 10.257, 5.616]]}}, "run_times": ["melt and quench on the learned potential PET-MAD-S 1.6 (with VASP's single points, to correct its pressure), 6 runs (99 to 101 atoms): 4,424 to 7,180 s each on 4 vCPUs (AMD EPYC, Intel Xeon).", "r²SCAN+rVV10 relaxation in VASP, 6 runs (99 to 101 atoms): 384 to 1,284 s each on 16 vCPUs (AMD EPYC, Intel Xeon).", "r²SCAN response to a field in VASP, 4 runs (99 to 101 atoms): 1,117 to 2,706 s each on 16 vCPUs (AMD EPYC, Intel Xeon).", "r²SCAN response to a field in VASP (again, by damped steps, as the Born charges had missed their sum rule) (99 atoms): 3,564 s on 16 vCPUs (AMD EPYC).", "r²SCAN+rVV10 force constants in VASP, 4 runs (99 to 101 atoms): 369 to 794 s each on 16 vCPUs (AMD EPYC, Intel Xeon).", "r²SCAN+rVV10 elastic constants in VASP, 6 runs (99 to 101 atoms): 745 to 1,370 s each on 16 vCPUs (AMD EPYC, Intel Xeon).", "HSE06 levels in VASP, 4 runs (99 to 101 atoms): 163 to 357 s each on 16 vCPUs (AMD EPYC, Intel Xeon).", "r²SCAN optical spectrum in VASP, 4 runs (99 to 101 atoms): 549 to 957 s each on 16 vCPUs (AMD EPYC, Intel Xeon)."]}